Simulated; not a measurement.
{"capacitor": "A film of wurtzite Al₀.₆₇Sc₀.₃₃N (0001), 8 cation planes thick, at the polar bulk's lattice, between Ti-ended TiN(111) electrodes, with 1/3 H added for each outermost cation at the top face", "model": "It's a periodic stack at 0 K, which starts as one domain with abrupt, coherent interfaces, though the search may move their outermost anions. One slab of the electrode joins the film's top to the next image's bottom, which shorts the capacitor. The cell's area is 27.6 Å², each plane has 3 of the film's cations, and the electrodes are strained onto it. The alloy is one ordered arrangement, with the same composition in every layer, and its rarer cations in zigzag chains of neighbours across the film, so its gap can differ from a random alloy's. Unless a change is named, the film starts stoichiometric, in whole bilayers. Polarisation is counted from the flat, layered form's, so it points to the metal-polar face.", "method": "Plane-wave PAW DFT in VASP 6.6.1 at 520 eV, with 6 irreducible k-points, Gaussian smearing of 0.15 eV and no spin. For each face the learned potential PET-MAD proposed structures, from a basin-hopping search of the registry and the outermost atoms' places, at one orientation of the electrode. Where it found several low ones, they were ranked by three DFT steps each, in a film of 6 cation planes whose middle was held as in the bulk. The whole stack's atoms and its third cell vector were then relaxed in r²SCAN+rVV10, with PET-MAD proposing the steps. Every other method is a single point on that structure. A barrier is the distance from the Fermi level to the film's band edge, extrapolated to its outermost cations along the straight line of the electrostatic potential at its middle's atoms, whose slope is the field. In a polar (001) fluorite that line is fitted with a tail from each face, which falls to 31% a plane, so its field is the one that the middle would have without the faces' distortions. r²SCAN+rVV10's edges are those of a crystal that repeats the film's middle, on a Γ-centred mesh and without spin–orbit coupling. Each other method's edges are those, moved by its difference from r²SCAN+rVV10 in the bulk. r²SCAN+rVV10, PBEsol, LDA and RPBE, whose gaps are too small, are each self-consistent in the whole stack, as is TASK, whose gap is wider. The values with HSE06's edges keep r²SCAN+rVV10's potential and Fermi level in the stack. The polarisation is the Berry phase of the crystal that repeats the middle, and the displacement field adds the electrons' response to the film's field, by PBEsol's optical permittivity. A layer's offset is null where it lacks a fifth or more of the bulk's anions. A contact is a pair within 1.2 times the sum of its covalent radii, and isn't a bond where anions lie between two metals.", "known_errors": "These ideal interfaces miss our marks against measured ones, which are rough, oxidised and full of defects. Our 52 barriers with HSE06's edges are a mean of 0.6 eV (28%) off, counting three that we couldn't calculate as wholly wrong, and their changes between electrodes 0.47 eV (94%), with 71% of signs right. In GaN the Fermi level always came out too near the valence band, by up to 1.2 eV. In our own tests, HSE06 in the whole stack differed from its edges alone by a mean of 0.15 eV, and by up to 0.7 (25%). An electrode twice as thick moved two stacks' barriers by up to 0.07 eV (3%), and Quantum ESPRESSO matched VASP's PBEsol barriers to a mean of 0.01 eV (under 1%). The barriers' changes on switching also miss our mark. Eight are a mean of 0.7 eV (130%) from measured ones, which is worse than guessing no change. SrRuO₃'s screening length on BaTiO₃ is 2.1 and 3.4 times two measured ones. An electrode twice as thick moved two stacks' changes by 0.05 eV (14 and 10%). The four built-in voltages that we checked against measurements were a mean of 1.3 V (about 190%) off, and two had the wrong sign. These energies have no measured values to be checked against. Faces of nearly the same energy can have very different barriers, and the search can miss a lower one. Between HfO₂, Hf₀.₅Zr₀.₅O₂ and ZrO₂ on one electrode, beyond the usual shift between those films, 30% of the barriers differed by over 0.25 eV (14% of their mean), and the worst by 2.5 eV, which can reverse the change on switching. So such a difference may come from the face that was found, and not from the film or electrode.", "numerical_checks": {"polarised_upwards": "The relaxation took 5 DFT points, and left a largest force of 0.014 eV/Å. A single point with spin ended with no moment over 0.05 µB. A finer k-mesh moves PBEsol's barriers by up to 0.016 eV (0.6% of its gap), and the voltage across the film from 0.701 to 0.717 V (by 2%).", "polarised_downwards": "The relaxation took 5 DFT points, and left a largest force of 0.015 eV/Å. A single point with spin ended with no moment over 0.05 µB. A finer k-mesh moves PBEsol's barriers by up to 0.017 eV (0.6% of its gap), and the voltage across the film from -0.931 to -0.949 V (by 2%)."}, "doubts": ["The electrode is strained by up to 5.6%."], "the_film's_bulk": {"lattice": "stress-free", "atoms_in_its_cell": 12, "that_cell's_r²SCAN+rVV10_edges_A": [5.636, 5.657, 4.96], "angles_deg": [90.0, 90.0, 119.9], "gaps_eV": {"r²SCAN+rVV10": 3.28, "PBEsol": 2.8, "LDA": 2.75, "RPBE": 2.94, "TASK": 3.93, "HSE06": 4.2}, "the_polar_phase's_r²SCAN+rVV10_polarisation_across_the_film_uC_per_cm2": 106.3, "its_PBEsol_optical_permittivity": 5.7}, "the_electrodes": {"crystal": "rock-salt TiN", "face": "Ti-ended TiN(111)", "r²SCAN+rVV10_bulk_a_b_c_A": [4.222, 4.222, 4.222], "principal_strains_to_fit_the_film_percent": [-5.1, -5.6], "atomic_planes": 7, "atoms_in_its_first_plane": {"Ti": 4}}, "on_switching": {"about": "Each polarity has its own lowest interfaces, so these include any change in their bonding or registry, which a real electrode may not follow. The effective screening length is ε₀ times the barrier's change over the displacement field's, and is negative where that bonding outweighs the imperfect screening.", "the_bottom_electrode": {"electron_barrier_with_the_polarisation_pointing_away_less_towards_it_eV": {"r²SCAN+rVV10": -1.08, "PBEsol": -0.98, "LDA": -0.95, "RPBE": -1.01, "TASK": -1.18, "the_methods_agree_in_sign": "yes", "PBEsol_on_a_finer_k-mesh": -1.0}, "r²SCAN+rVV10_effective_screening_length_A": -0.042}, "the_top_electrode": {"electron_barrier_with_the_polarisation_pointing_away_less_towards_it_eV": {"r²SCAN+rVV10": -0.7, "PBEsol": -0.65, "LDA": -0.64, "RPBE": -0.67, "TASK": -0.75, "the_methods_agree_in_sign": "yes", "PBEsol_on_a_finer_k-mesh": -0.67}, "r²SCAN+rVV10_effective_screening_length_A": -0.027}, "built-in_voltage_as_the_top's_electron_barrier_less_the_bottom's_interpolated_to_no_displacement_field_V": {"r²SCAN+rVV10": -0.13, "PBEsol": -0.11, "LDA": -0.1, "RPBE": -0.11, "TASK": -0.14, "the_methods_agree_in_sign": "yes"}, "mean_of_the_two_electron_barriers_upwards_less_downwards_eV": {"r²SCAN+rVV10": -0.19, "PBEsol": -0.16, "LDA": -0.15, "RPBE": -0.17, "TASK": -0.21, "the_methods_agree_in_sign": "yes"}, "energy_polarised_upwards_less_downwards_J_per_m2": {"r²SCAN+rVV10": -0.4, "PBEsol": -0.44, "LDA": -0.46, "RPBE": -0.4, "the_methods_agree_in_sign": "yes", "PBEsol_on_a_finer_k-mesh": -0.45}, "r²SCAN+rVV10_voltage_on_the_top_electrode_that_would_make_both_equally_stable_to_first_order_V": 0.17}, "what_the_change_does": {"about": "These are against the same capacitor with no change. The changed face was searched afresh, so they include any change in its reconstruction or registry, which can outweigh a small change's own effect. The H comes from H₂ at 0 K, with no zero-point energy or correction of the molecule's binding.", "without_the_change": "It stays polar, with 106% of the bulk's polarisation across its middle.", "polarised_upwards": {"outcome": "It stays polar, with 104% of the bulk's polarisation across its middle.", "shift_of_the_top's_electron_barrier_eV": {"r²SCAN+rVV10": -0.32, "PBEsol": -0.27, "LDA": -0.25, "RPBE": -0.28, "TASK": -0.35, "the_methods_agree_in_sign": "yes"}, "energy_of_the_change_eV_for_each_atom_added": {"r²SCAN+rVV10": -1.03, "PBEsol": -1.08, "LDA": -1.26, "RPBE": -0.75, "the_methods_agree_in_sign": "yes", "PBEsol_on_a_finer_k-mesh": -1.08}}, "polarised_downwards": {"outcome": "It stays polar, with 106% of the bulk's polarisation across its middle.", "shift_of_the_top's_electron_barrier_eV": {"r²SCAN+rVV10": 0.02, "PBEsol": 0.02, "LDA": 0.03, "RPBE": 0.03, "TASK": 0.02, "the_methods_agree_in_sign": "too close to tell"}, "energy_of_the_change_eV_for_each_atom_added": {"r²SCAN+rVV10": -0.34, "PBEsol": -0.32, "LDA": -0.46, "RPBE": -0.06, "the_methods_agree_in_sign": "yes", "PBEsol_on_a_finer_k-mesh": -0.3}}}, "polarised_upwards": {"outcome": "It stays polar, with 104% of the bulk's polarisation across its middle.", "between_the_outermost_cation_planes_A": 17.44, "barriers_at_the_bottom_and_top_eV": {"HSE06's edges on r²SCAN+rVV10's line-up": {"for_electrons": [1.05, 1.8], "for_holes": [3.24, 2.48]}, "r²SCAN+rVV10": {"for_electrons": [0.71, 1.46], "for_holes": [2.66, 1.91]}, "PBEsol": {"for_electrons": [0.54, 1.24], "for_holes": [2.35, 1.65]}, "LDA": {"for_electrons": [0.51, 1.2], "for_holes": [2.32, 1.64]}, "RPBE": {"for_electrons": [0.62, 1.34], "for_holes": [2.41, 1.69]}, "TASK": {"for_electrons": [0.95, 1.77], "for_holes": [3.06, 2.25]}, "PBEsol_on_a_finer_k-mesh": {"for_electrons": [0.52, 1.24], "for_holes": [2.36, 1.65]}}, "upward_field_in_the_film_MV_per_cm": {"r²SCAN+rVV10": 4.3, "PBEsol": 4.0, "LDA": 3.9, "RPBE": 4.1, "TASK": 4.7}, "r²SCAN+rVV10_in_the_middle": {"upward_polarisation_of_its_structure_at_no_field_uC_per_cm2": 110.8, "upward_displacement_field_uC_per_cm2": 113.0, "strain_across_the_film_percent": 0.6}, "r²SCAN+rVV10_cation_planes_from_the_bottom": {"height_A": [0.0, 2.47, 4.95, 7.45, 9.94, 12.44, 14.92, 17.44], "cations'_offset_above_their_layer's_anions_A": [0.62, 0.52, 0.52, 0.53, 0.53, 0.53, 0.52, 0.56], "that_offset_in_the_bulk_A": [0.5, 0.5, 0.5, 0.5, 0.5, 0.5, 0.5, 0.5], "states_at_the_Fermi_level_per_eV_and_cation": [0.057, 0.0069, 0.00074, 0.0001, 9.8e-05, 0.00071, 0.0037, 0.019], "cations'_mean_Bader_charge_e": [2.15, 2.23, 2.23, 2.23, 2.23, 2.23, 2.23, 1.82]}, "r²SCAN+rVV10_interfaces": {"bottom": {"outermost_cations_to_the_electrode's_first_plane_A": 2.46, "that_plane's_buckling_A": 0.08, "outermost_non-metals'_heights_beyond_those_cations_A": {"N": [0.2, 0.82, 0.85]}, "contacts_from_the_film_to_the_electrode": [{"pair": "N–Ti", "per_nm2": 25.3, "shortest_and_mean_A": [2.22, 2.31]}, {"pair": "Al–Ti", "per_nm2": 14.5, "shortest_and_mean_A": [2.63, 2.87]}, {"pair": "Sc–Ti", "per_nm2": 14.5, "shortest_and_mean_A": [2.69, 3.18]}], "Bader_charge_of_the_electrode's_nearer_half_e_per_nm2": 5.79, "outermost_non-metals'_mean_Bader_charges_e": {"N": -2.18}, "search": "Of 192 structures relaxed on PET-MAD, no other was distinct and low enough to try in DFT."}, "top": {"outermost_cations_to_the_electrode's_first_plane_A": 2.69, "that_plane's_buckling_A": 0.17, "outermost_non-metals'_heights_beyond_those_cations_A": {"H": [1.69], "N": [-0.58, -0.57, -0.54]}, "contacts_from_the_film_to_the_electrode": [{"pair": "H–Ti", "per_nm2": 10.9, "shortest_and_mean_A": [1.88, 1.93]}, {"pair": "Sc–Ti", "per_nm2": 25.3, "shortest_and_mean_A": [2.84, 3.74]}, {"pair": "Al–Ti", "per_nm2": 21.7, "shortest_and_mean_A": [3.06, 3.1]}], "Bader_charge_of_the_electrode's_nearer_half_e_per_nm2": 2.09, "outermost_non-metals'_mean_Bader_charges_e": {"H": -0.77, "N": -2.23}, "search": "PET-MAD relaxed 192 structures, and DFT tried 4. In J/m² over the chosen one they had 0.00, 0.14, 0.11, 0.21 in r²SCAN+rVV10, roughly, and 0.00, 0.06, 0.07, 0.09 on PET-MAD."}}, "r²SCAN+rVV10_structure": {"formula": "N36Sc8Al16H1Ti16", "cell_A": [[5.636, 0.0, 0.0], [-2.818, 4.905, 0.0], [0.149, -0.051, 30.047]], "atoms_x_y_z_A": "Ti 1.74 3.25 -4.90; Ti -1.07 3.26 -4.90; Ti 0.35 0.80 -4.89; Ti 3.15 0.79 -4.89; N 4.56 1.62 -3.68; N 3.15 4.10 -3.67; N 1.76 1.61 -3.64; N 0.32 4.06 -3.64; Ti 1.74 4.90 -2.49; Ti 0.33 2.41 -2.48; Ti 3.17 2.50 -2.47; Ti -1.06 4.89 -2.41; N 1.72 3.11 -0.85; N 4.54 1.78 -0.82; N -0.84 4.90 -0.20; Al 2.79 1.66 -0.01; Al -0.03 3.23 0.00; Sc 2.73 4.90 0.01; N 0.14 3.07 1.84; N 2.96 1.84 1.84; N 5.49 0.00 2.16; Sc 1.98 0.00 2.33; Al -0.93 1.69 2.53; Al 1.89 3.21 2.53; N -1.01 1.80 4.38; N 1.81 3.11 4.39; N 2.07 0.00 4.50; Sc 5.61 0.00 4.85; Al 0.03 3.24 5.00; Al 2.85 1.67 5.00; N 0.10 3.13 6.87; N 2.92 1.78 6.87; N 5.51 0.00 7.01; Sc 1.95 0.00 7.41; Al 1.89 3.24 7.46; Al -0.93 1.67 7.47; N -1.00 1.78 9.34; N 1.81 3.14 9.34; N 2.03 0.00 9.55; Sc 5.59 0.00 9.92; Al 0.03 3.22 9.96; Al 2.85 1.69 9.96; N 0.11 3.12 11.83; N 2.93 1.79 11.83; N 5.51 0.00 12.06; Sc 1.98 0.00 12.38; Al -0.94 1.70 12.46; Al 1.88 3.21 12.46; N -1.02 1.80 14.33; N 1.80 3.10 14.33; N 2.07 0.00 14.53; Sc 5.59 0.01 14.81; Al 0.03 3.22 14.97; Al 2.85 1.68 14.97; N 0.10 3.10 16.85; N 2.91 1.80 16.87; N 5.47 0.02 16.90; Sc -0.90 4.88 17.41; Al 1.89 3.29 17.44; Al -0.94 1.65 17.46; H 1.83 1.44 19.12; Ti 1.92 4.83 20.08; Ti 3.30 2.37 20.09; Ti 0.49 2.40 20.09; Ti -0.91 4.83 20.25; N 1.90 3.21 21.32; N 3.33 0.75 21.33; N 0.48 0.76 21.33; N -0.93 3.18 21.34; Ti 0.49 4.02 22.57; Ti 4.72 1.57 22.57; Ti 3.31 4.02 22.57; Ti 1.90 1.58 22.58; N -0.92 4.84 23.84; N 0.49 2.39 23.86; N 1.90 4.84 23.86; N 3.30 2.39 23.86"}}, "polarised_downwards": {"outcome": "It stays polar, with 106% of the bulk's polarisation across its middle.", "between_the_outermost_cation_planes_A": 17.46, "barriers_at_the_bottom_and_top_eV": {"HSE06's edges on r²SCAN+rVV10's line-up": {"for_electrons": [2.13, 1.1], "for_holes": [2.2, 3.23]}, "r²SCAN+rVV10": {"for_electrons": [1.79, 0.76], "for_holes": [1.63, 2.66]}, "PBEsol": {"for_electrons": [1.52, 0.59], "for_holes": [1.42, 2.35]}, "LDA": {"for_electrons": [1.46, 0.56], "for_holes": [1.42, 2.32]}, "RPBE": {"for_electrons": [1.63, 0.67], "for_holes": [1.45, 2.41]}, "TASK": {"for_electrons": [2.13, 1.02], "for_holes": [1.94, 3.05]}, "PBEsol_on_a_finer_k-mesh": {"for_electrons": [1.52, 0.57], "for_holes": [1.42, 2.36]}}, "upward_field_in_the_film_MV_per_cm": {"r²SCAN+rVV10": -5.9, "PBEsol": -5.3, "LDA": -5.2, "RPBE": -5.5, "TASK": -6.4}, "r²SCAN+rVV10_in_the_middle": {"upward_polarisation_of_its_structure_at_no_field_uC_per_cm2": -112.6, "upward_displacement_field_uC_per_cm2": -115.6, "strain_across_the_film_percent": 0.8}, "r²SCAN+rVV10_cation_planes_from_the_bottom": {"height_A": [0.0, 2.51, 5.0, 7.5, 10.0, 12.51, 15.0, 17.46], "cations'_offset_above_their_layer's_anions_A": [-0.57, -0.53, -0.54, -0.54, -0.54, -0.53, -0.53, -0.62], "that_offset_in_the_bulk_A": [-0.5, -0.5, -0.5, -0.5, -0.5, -0.5, -0.5, -0.5], "states_at_the_Fermi_level_per_eV_and_cation": [0.02, 0.0064, 0.00096, 0.0002, 7.8e-05, 0.00048, 0.0051, 0.038], "cations'_mean_Bader_charge_e": [1.74, 2.22, 2.23, 2.23, 2.23, 2.23, 2.23, 2.18]}, "r²SCAN+rVV10_interfaces": {"bottom": {"outermost_cations_to_the_electrode's_first_plane_A": 2.61, "that_plane's_buckling_A": 0.21, "outermost_non-metals'_heights_beyond_those_cations_A": {"N": [-0.59, -0.59, -0.52]}, "contacts_from_the_film_to_the_electrode": [{"pair": "Sc–Ti", "per_nm2": 25.3, "shortest_and_mean_A": [2.78, 3.68]}, {"pair": "Al–Ti", "per_nm2": 21.7, "shortest_and_mean_A": [3.0, 3.02]}], "Bader_charge_of_the_electrode's_nearer_half_e_per_nm2": -0.05, "outermost_non-metals'_mean_Bader_charges_e": {"N": -2.23}, "search": "PET-MAD relaxed 192 structures, and DFT tried 4. In J/m² over the chosen one they had 0.00, 0.58, 0.59, 0.72 in r²SCAN+rVV10, roughly, and 0.00, 0.15, 0.19, 0.21 on PET-MAD."}, "top": {"outermost_cations_to_the_electrode's_first_plane_A": 2.52, "that_plane's_buckling_A": 0.08, "outermost_non-metals'_heights_beyond_those_cations_A": {"H": [1.79], "N": [0.19, 0.8, 0.87]}, "contacts_from_the_film_to_the_electrode": [{"pair": "H–Ti", "per_nm2": 10.9, "shortest_and_mean_A": [1.74, 1.81]}, {"pair": "N–Ti", "per_nm2": 25.3, "shortest_and_mean_A": [2.25, 2.35]}, {"pair": "Al–Ti", "per_nm2": 14.5, "shortest_and_mean_A": [2.67, 2.91]}, {"pair": "Sc–Ti", "per_nm2": 14.5, "shortest_and_mean_A": [2.75, 3.24]}], "Bader_charge_of_the_electrode's_nearer_half_e_per_nm2": 7.66, "outermost_non-metals'_mean_Bader_charges_e": {"H": -0.64, "N": -2.16}, "search": "PET-MAD relaxed 192 structures, and DFT tried 4. In J/m² over the chosen one they had 0.00, 0.19, 0.29, 0.33 in r²SCAN+rVV10, roughly, and 0.00, 0.15, 0.18, 0.30 on PET-MAD."}}, "r²SCAN+rVV10_structure": {"formula": "N36Sc8Al16H1Ti16", "cell_A": [[5.636, 0.0, 0.0], [-2.818, 4.905, 0.0], [0.145, 0.099, 30.053]], "atoms_x_y_z_A": "N -1.92 4.88 -6.35; N -0.51 2.43 -6.35; N 2.31 2.43 -6.34; N 0.90 4.88 -6.32; Ti 2.30 0.80 -5.05; Ti 0.90 3.24 -5.05; Ti 3.71 3.25 -5.04; Ti 5.13 0.79 -5.04; N 3.72 1.63 -3.81; N -0.54 4.07 -3.80; N 2.31 4.05 -3.80; N 0.90 1.61 -3.79; Ti 0.89 4.89 -2.74; Ti 2.31 2.41 -2.58; Ti -0.50 2.45 -2.57; Ti -1.96 4.89 -2.53; Al 3.77 3.24 -0.02; Al 0.95 1.63 -0.02; Sc 0.92 4.89 0.03; N -2.62 4.89 0.52; N 2.73 1.79 0.59; N -0.09 3.08 0.59; Al 2.80 1.67 2.47; Al -0.02 3.20 2.47; Sc -2.75 4.89 2.60; N 0.78 4.89 2.90; N 3.85 3.09 3.11; N 1.04 1.79 3.11; Al 3.77 3.20 4.98; Al 0.95 1.68 4.98; Sc 0.86 4.89 5.05; N -2.68 4.89 5.40; N 2.73 1.77 5.62; N -0.09 3.11 5.62; Al 2.80 1.67 7.49; Al -0.01 3.21 7.49; Sc -2.75 4.89 7.53; N 0.80 4.89 7.91; N 3.84 3.12 8.11; N 1.02 1.76 8.11; Al 3.77 3.22 9.98; Al 0.95 1.66 9.99; Sc 0.88 4.89 10.04; N -2.68 4.89 10.45; N 2.74 1.76 10.59; N -0.08 3.12 10.59; Al 2.81 1.66 12.46; Al -0.01 3.22 12.46; Sc -2.77 4.89 12.59; N 0.77 4.89 12.96; N 3.85 3.09 13.08; N 1.03 1.78 13.08; Al 3.77 3.20 14.93; Al 0.95 1.68 14.93; Sc 0.85 4.90 15.12; N -2.66 4.89 15.32; N -0.12 3.06 15.62; N 2.69 1.83 15.63; Sc -2.72 4.88 17.45; Al 0.05 3.21 17.47; Al 2.87 1.65 17.48; N 0.84 4.89 17.66; N -1.68 3.08 18.26; N 1.10 1.75 18.33; H 2.43 4.24 19.25; Ti 3.83 0.08 19.94; Ti 2.46 2.52 19.99; Ti -0.37 2.47 20.00; Ti 1.08 0.10 20.02; N 1.03 3.34 21.17; N -0.36 0.87 21.19; N -1.77 3.35 21.20; N 2.46 0.91 21.21; Ti 2.45 4.16 22.42; Ti 3.86 1.70 22.42; Ti -0.36 4.17 22.42; Ti 1.05 1.71 22.44"}}, "run_times": ["r²SCAN+rVV10 relaxation of the film's bulk crystal in VASP (12 atoms): 1,844 s on 32 vCPUs (AMD EPYC).", "r²SCAN+rVV10, PBEsol, LDA, RPBE, TASK band edges of the film's bulk crystal in VASP (12 atoms): 82 s on 32 vCPUs (Intel Xeon).", "HSE06 band edges of the film's bulk crystal in VASP (12 atoms): 927 s on 32 vCPUs (AMD EPYC).", "r²SCAN+rVV10 Berry phases and PBEsol optical permittivity of the film's bulk crystal in VASP (12 atoms): 672 s on 32 vCPUs (AMD EPYC).", "r²SCAN+rVV10 relaxation of an electrode's bulk crystal in VASP (8 atoms): 752 s on 16 vCPUs (AMD EPYC).", "r²SCAN+rVV10 relaxation and single points of a molecule in VASP (2 atoms): 117 s on 16 vCPUs (AMD EPYC).", "search for an interface's structure with the learned potential PET-MAD, 4 runs (52 to 53 atoms): 140 to 226 s each on 32 vCPUs (Intel Xeon).", "first relaxation of a capacitor with the learned potential PET-MAD, 15 runs (64 to 77 atoms): 10 to 158 s each on 8 vCPUs (AMD EPYC, Intel Xeon).", "r²SCAN+rVV10 relaxation of a capacitor in VASP, with steps from PET-MAD, 15 runs (64 to 77 atoms): 705 to 1,923 s each on 32 vCPUs (AMD EPYC, Intel Xeon).", "r²SCAN+rVV10 single point of a capacitor in VASP, with Bader charges by critic2, 3 runs (76 to 77 atoms): 509 to 536 s each on 32 vCPUs (AMD EPYC).", "PBEsol, LDA, RPBE single points of a capacitor in VASP, 3 runs (76 to 77 atoms): 452 to 555 s each on 32 vCPUs (AMD EPYC).", "PBEsol single point of a capacitor in VASP, 3 runs (76 to 77 atoms): 373 to 667 s each on 32 vCPUs (AMD EPYC, Intel Xeon).", "r²SCAN+rVV10 single point of a capacitor with spin in VASP, 3 runs (76 to 77 atoms): 676 to 1,182 s each on 32 vCPUs (AMD EPYC).", "TASK single point of a capacitor in VASP, 3 runs (76 to 77 atoms): 473 to 603 s each on 32 vCPUs (AMD EPYC, Intel Xeon).", "r²SCAN+rVV10 band edges and Berry phase of a crystal that repeats the film's middle in VASP, 3 runs (12 atoms): 78 to 105 s each on 32 vCPUs (AMD EPYC, Intel Xeon)."]}